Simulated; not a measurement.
{"formula": "SrY2Si3O10", "space_group": "P-1", "property": "point defect", "of": {"defect": "Y on Sr's site"}, "method": {"name": "DD-RSH-CAM supercell at one k-point, with the atoms held where r²SCAN left them after a search in PBEsol, and corrected for its size", "program": "VASP 6.6.1, with our DFT code for the band gap and the permittivities, and pydefect 0.10.1 for the correction"}, "notes": ["Charges from +1 to −3 were calculated, in a supercell of 64 atoms whose images lie 9.5 Å apart. There, at one mean-value k-point, away from Γ, VASP relaxed 19 defect structures with PBEsol, and then, with r²SCAN, the best at each charge that the defect held. A relaxation stops, often at its first step in the second functional, once it is predicted to gain under 4 meV more in the first or 8 meV in the second, and that gain is counted. One that runs out of steps may have up to 50 meV left. The size correction (after Kumagai and Oba) uses a static permittivity of 8.7 to 11.2 by axis.", "This Y has its usual valence at a charge of +1, so at −2 and −3 the last electrons may be trapped on the host's atoms beside it. Only the nearest neighbours are listed, so longer bonds may be left out.", "The remaining notes are on the crystal's structure and ground state.", "The gap in r²SCAN is typically 20 to 30% too narrow, by our tests."], "caution": "Some of these results are doubtful; see the notes after them.", "values": {"host_band_gap_eV": 8.85, "stable_charges": [1, 0, -1, -2, -3], "transition_levels": [{"charges": "+1/0", "above_valence_band_eV": 7.71, "below_conduction_band_eV": 1.14}, {"charges": "0/-1", "above_valence_band_eV": 7.77, "below_conduction_band_eV": 1.08}, {"charges": "-1/-2", "above_valence_band_eV": 8.38, "below_conduction_band_eV": 0.48}, {"charges": "-2/-3", "above_valence_band_eV": 8.5, "below_conduction_band_eV": 0.36}]}, "structure": {"cell": {"a": 6.763, "b": 6.901, "c": 9.281, "alpha": 72.31, "beta": 86.39, "gamma": 88.05}, "sites": [["Sr", "2i", 0.0977, 0.4057, 0.3179], ["Y", "2i", 0.3406, 0.237, 0.6903], ["Y", "2i", 0.3609, 0.7458, 0.9927], ["Si", "2i", 0.1651, 0.8583, 0.3319], ["Si", "2i", 0.1726, 0.2272, 0.0412], ["Si", "2i", 0.3791, 0.755, 0.6273], ["O", "2i", 0.0303, 0.2781, 0.618], ["O", "2i", 0.0329, 0.7088, 0.0371], ["O", "2i", 0.1153, 0.0855, 0.2195], ["O", "2i", 0.2397, 0.8859, 0.4883], ["O", "2i", 0.2698, 0.5445, 0.7169], ["O", "2i", 0.3184, 0.3994, 0.0656], ["O", "2i", 0.3226, 0.1029, 0.9546], ["O", "2i", 0.3308, 0.7427, 0.2506], ["O", "2i", 0.3862, 0.8945, 0.7404], ["O", "2i", 0.4116, 0.2929, 0.4482]], "relaxed_in": "r²SCAN", "starting_structure": "a measured one from the Crystallography Open Database"}, "ground_state": {"method": "r²SCAN", "program": "our DFT code", "energy_above_hull_meV_per_atom": 0, "magnetic_order": "none"}, "notes_on_the_results": {"notes": ["VASP then ran DD-RSH-CAM on six of the defect's structures and on the perfect cell, with the atoms held. Those are the states that were stable in r²SCAN or might become so, and the hybrid hasn't tested any other charge. The valence-band top is the perfect cell's highest level, moved by r²SCAN's step from its k-point to the true top, and the gap of 8.9 eV is DD-RSH-CAM's by our DFT code. DD-RSH-CAM's share of exact exchange falls from 100% at short range to 33% at long range, which is the inverse of the crystal's electronic permittivity, and is half way between at 0.3 Å.", "As the Fermi level rises through the gap, the defect's charge goes from +1 to 0, then −1, then −2, then −3. (+1/0) lies 7.71 eV above the valence-band top and 1.14 eV below the conduction-band bottom. (0/−1) lies 7.77 eV above the valence-band top and 1.08 eV below the conduction-band bottom. (−1/−2) lies 8.38 eV above the valence-band top and 0.48 eV below the conduction-band bottom. (−2/−3) lies 8.50 eV above the valence-band top and 0.36 eV below the conduction-band bottom.", "Counting from the valence-band top, the study from r²SCAN's energies, in HSE06's gap of 6.8 eV, has (+1/0) at 5.52 eV; (0/−1) unsettled at 6.57 eV; (−1/−2) at 6.61 eV; (−2/−3) at 6.76 eV. That puts (+1/0) 1.29 eV, (−1/−2) 0.20 eV and (−2/−3) 0.06 eV below HSE06's conduction-band bottom. That study's energy at a charge of 0 isn't plain r²SCAN's, whose self-interaction tends to spread a carrier. The trapped electron's energy is taken from its orbital, as calculated in the same structure without that carrier. Not all of that study's levels are settled.", "At a charge of +1, it has 8 O at 2.27 to 2.70 Å, where Sr had 8 O at 2.49 to 2.85 Å. At a charge of 0, with one unpaired electron and 85% of the atoms' spin on one Y, it has 8 O at 2.40 to 2.71 Å, where Sr had 8 O at 2.49 to 2.85 Å. At a charge of −1, it has 7 O at 2.23 to 2.73 Å, where Sr had 8 O at 2.49 to 2.85 Å (of which 1 O is now 2.93 Å away), and lies 0.4 Å off the site, and one O atom has moved 0.8 Å off its site. At a charge of −2, with one unpaired electron and 56% of the atoms' spin on two Y, it has 7 O at 2.25 to 2.70 Å, where Sr had 8 O at 2.49 to 2.85 Å (of which 1 O is now 2.87 Å away), and lies 0.4 Å off the site, and one O atom has moved 0.8 Å off its site. At a charge of −3, it has 8 O at 2.29 to 2.88 Å, where Sr had 8 O at 2.49 to 2.85 Å (of which 1 O is now 3.31 Å away), and 2 O atoms have moved 0.8 to 1.0 Å off their sites.", "At a charge of −1, DD-RSH-CAM leaves a force of 0.7 eV/Å, net of any in the perfect cell, on an atom, so that state might gain up to some tenths of an eV by relaxing. With self-interaction taken out, the study in r²SCAN traps an electron 1.29 eV from the conduction-band bottom, at a charge of 0. Methods can differ by half an eV or more on such a carrier, even on one structure.", "The charges 0 and −2 are stable by 0.06 eV at most, which is within this method's error, so they may not all be stable. In the study in r²SCAN, the last electron at a charge of −1, −2 and −3 is bound hardly more deeply, if at all, than one that traps itself in the perfect crystal, which gains 0.49 eV with its self-interaction avoided. So it may belong or pass to the host, and those charges may not be stable. In our tests on nine oxides of Zn, Cd or main-group metals, DD-RSH-CAM's gap was always wider than the measured one, by 0.7 eV on average. So this gap may be too wide, and levels may lie nearer one edge or both than is given."], "on_the_method": {"known_error": "This sort of defect wasn't checked systematically, but donors' levels deeper than 0.1 eV were 0.4 eV from measured ones on average, and anion vacancies' 0.2 eV."}}, "run_times": {"this_property": ["Our DFT code, r²SCAN DFPT permittivity and Born charges with their ground state (32 atoms, 24 k-points, further k-points of its own for the field's response): 33 s on 16 vCPUs (AMD EPYC).", "Our DFT code, RPA@r²SCAN dielectric matrix at one q-point with its ground state (32 atoms, 2 k-points, 1,718 empty bands, 150 eV screening cutoff): 70 s on 16 vCPUs (AMD EPYC).", "Our DFT code, DD-RSH-CAM single point (32 atoms, 18 k-points): 2.8 min on 16 vCPUs (AMD EPYC).", "Our DFT code, DD-RSH-CAM's screened stand-in single point with band energies (32 atoms, 18 k-points, bands at 1 k-point): 3.4 min on 16 vCPUs (AMD EPYC).", "Our DFT code, r²SCAN single point (32 atoms, 24 k-points): 6 s on 16 vCPUs (AMD EPYC).", "Our DFT code, HSE06 single point with band energies (32 atoms, 18 k-points, bands at 1 k-point): 2.8 min on 16 vCPUs (AMD EPYC).", "Our DFT code, r²SCAN single point with band energies (32 atoms, 54 k-points, bands at 4 k-points): 13 s on 16 vCPUs (Intel Xeon).", "Our DFT code, r²SCAN DFPT Γ-point phonons, permittivity and Born charges with their ground state (32 atoms, 24 k-points, further k-points of its own for the field's response): 86 s on 16 vCPUs (AMD EPYC).", "pydefect, finite-size charge corrections, 31 runs: 2 to 4 s each on 4 vCPUs, summing to 77 s.", "Its runs, timed or not, include those on the perfect crystal, and the semilocal search for the defect's structures."]}}